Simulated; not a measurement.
{"property": "core-level binding energies and their shifts (XPS)", "surface": "bare monoclinic HfO₂(001)", "species": "AlMe3 (trimethylaluminium), adsorbed whole. 1 of its C is bonded to 1 Hf of the surface; its Al is bonded to 1 O of the surface.", "structure_from": "r²SCAN+rVV10 in our DFT code relaxed it, after a search with a learned potential. It's the lowest structure found in which the adsorbate stays whole, but the search also met a lower product of a reaction. In that functional it lies at -2.42 eV from the clean slab and the free adsorbate.", "series": ["Core levels after adsorption of the methylaluminium chlorides on bare monoclinic HfO₂(001), changing the number of Cl", "Core levels after adsorption of compounds of Al on bare monoclinic HfO₂(001), changing the ligands", "Core levels after adsorption of the compounds MMe3 on bare monoclinic HfO₂(001), changing the central atom M", "Core levels after adsorption of AlMe3 on bare HfO₂, changing its form and face", "Core levels after adsorption of AlMe3 on monoclinic HfO₂(001), changing how the surface is ended"], "slab": "The slab was cut from the bulk crystal, with 4 trilayers, of which the lowest is held. Its back is bare and relaxed. Here its cell has 64 O, 32 Hf, Al, 3 C and 9 H in all, on 1.06 nm², which makes 0.95 of the added species per nm². The clean face is metastable, as a rearranged form of a slab of 96 atoms lies about 0.4 eV lower in r²SCAN+rVV10.", "definition": "A binding energy is the energy that takes one electron out of that atom's core shell, with the other electrons relaxed and the nuclei held, as in the main line of an X-ray photoelectron spectrum (XPS). It counts from the clean face's vacuum level, with the substrate's own lines held where they are on the clean face, as spectra are aligned in practice. A measured spectrum counts from the sample's Fermi level, and so lies several eV lower, so it's the distances between the lines here, the substrate's included, that compare with one. A shift is this line less the other, so that a positive one is a higher binding energy. Its initial-state part is the change in the depth of the shell's Kohn–Sham level without a hole, and its final-state part is the rest, which is negative where the hole is better screened. Satellites, multiplets and vibrations are left out.", "method": "Plane-wave PAW DFT in VASP 6.6.1, in r²SCAN, HSE06 and PBEsol, all on that one structure, with a cutoff of 450 eV, real-space projectors, Gaussian smearing of 0.05 eV, the Γ point, and the Coulomb kernel cut off across the vacuum. The PAW files are O, Hf_sv_GW, Al_GW, C and H. Each energy is the difference of two self-consistent total energies, with and without the hole (ΔSCF). The hole is spherical and has no spin, and the rest of the core is frozen. The runs have no spin. The electron leaves the slab. Our own classical correction turns the thin slab, with a hole in every cell, into a thick solid with one hole. It treats the hole as a charge in a layered dielectric (after Komsa and Pasquarello, Phys. Rev. Lett. 110, 095505, 2013), whose permittivity is the slab's own answer to a field in r²SCAN. With a hole the bands' fillings are held, with few or no empty bands, so VASP's warnings of too few bands and of their order are expected. The energy is minimised until a step gains under 3 meV, or for at most 16 steps (twice, if those still gain over 30), in PBEsol from the ground state's orbitals, and then in each other functional from the last one's. That aims at the state which grows out of the ground state, though where the hole pulls an empty level down, electrons can drift into it. Charges are Bader's, from critic2, and count the hole's own. They're only a rough guide to a shift, since a hole makes its atom's basin swell, and the border between two atoms of one element moves easily. So a species' gain of Bader electrons overstates what the hole draws from the slab, most of all where its atom is bonded to the surface. A bond here is a distance within about 0.4 Å of the sum of two covalent radii.", "scale": "The calculation gives only differences, so each functional is made to match one measured line of each element, which no shift depends on: Al 2p3/2 at 72.7 eV from the Fermi level in aluminium (as given by Preobrajenski et al., 2021), with HSE06 made to match r²SCAN on AlCl3 gas instead; C 1s at 290.84 eV in CH4 gas (as given by Wang and Chong, 2025); Hf 4f7/2 at 14.2 eV from the Fermi level in hafnium (as given by the X-Ray Data Booklet), with HSE06 made to match r²SCAN on HfCl4 gas instead; O 1s at 539.9 eV in H2O gas (as given by Ozaki et al., 2016). ", "known_errors": "Our lab check was on OH, water and small molecules on oxides, half of them on TiO₂. r²SCAN missed 14 measured shifts between two lines of one element in one sample by 0.30 eV on average, or 11% of their mean size (HSE06 by 0.31 eV and PBEsol by 0.29 eV), and by 1.1 at most, and had the right sign in 14 of the 14 of 0.2 eV or more. It missed 4 distances between lines of unlike elements by 0.34 eV on average, or 0.16% (HSE06 by 0.26 eV and PBEsol by 0.53 eV), and by 0.5 at most. That met our own marks. It had no case like this one, with such a species on this sort of substrate, so these values' errors may be larger. A transition metal's own line in a compound is less sure: r²SCAN missed 6 measured shifts of Ti, Cr, Fe and Co between gases by 0.45 eV on average, or 18% (HSE06 by 0.30 eV). The scale of Al and Hf is set in a metallic crystal, and carries over to other materials less well. On such scales r²SCAN's binding energies of gases were off from measurements by -0.1 to +0.1 eV for Sn, -1.2 to -0.3 eV for Ti, -1.1 to -0.3 eV for Cr, +0.3 to +0.4 eV for Fe and +0.2 to +0.9 eV for Co (at most 0.3%), and no other element was tested. A distance between such a line and another element's has that error too, and shifts between like compounds should be surer. On the molecules by which we chose the PAW files, r²SCAN's shifts differed on average from those of all-electron PySCF, whose whole core relaxes, by 0.15 eV for Al (6%; 6 molecules; 0.09 eV in the final-state part alone), 0.05 eV for C (1%; 10 molecules; 0.03 eV in the final-state part alone), 0.04 eV for Hf (2%; 3 molecules; 0.25 eV in the final-state part alone) and 0.03 eV for O (2%; 8 molecules; 0.05 eV in the final-state part alone). In tests on a few insulators and semiconductors, a line moved by 0.03 eV on average and 0.16 at most with the holes twice as far apart, at the same coverage (21 holes, in PBEsol); by 0.03 eV on average and 0.10 at most with a thicker slab (9 holes, in PBEsol); by 0.01 eV on average and 0.08 at most with a finer k-mesh (15 holes, in PBEsol); by 0.03 eV on average and 0.13 at most with a cutoff of 600 eV and exact projectors (9 holes, in r²SCAN). Between our thin slabs of one compound, the distance of the substrate's own lines from each other varies by up to about 0.4 eV (0.7 in SrTiO₃). No shift of a surface species from a free molecule was checked against measurements, and such a one also has the error of the face's vacuum level. The lines are for this coverage, and include the field of the species in the other cells. In three PBEsol tests outside metals, a quarter of the coverage moved a line by 0.14 to 0.37 eV, or 14 to 27% of the species' change to the vacuum level. A line also depends on its structure: bonds 0.02 Å shorter moved one molecule's Hf 4f by 0.22 eV.", "substrate": {"about": "Its own lines are of a hole on one atom near the clean slab's middle, which is only 5 Å under its outermost atoms, moved by their initial-state shifts to the mean of that element's atoms there.", "binding_energy_eV": {"Hf 4f7/2": {"r²SCAN": 22.11, "HSE06": 22.1, "PBEsol": 21.76}, "O 1s": {"r²SCAN": 536.05, "HSE06": 536.04, "PBEsol": 536.18}}, "standard_deviation_of_those_atoms'_levels_in_r²SCAN_eV": {"Hf": 0.02, "O": 0.19}, "electronic_permittivity_in_the_slab's_middle_in_r²SCAN": 4.2, "change_of_the_vacuum_level_from_the_clean_face's_in_r²SCAN_eV": -0.04}, "lines": [{"line": "Al 2p3/2", "atom": "Al1", "which_is": "Al in AlMe3, bonded to 3 C, and to O of the surface", "atoms_like_it_with_itself": 1, "bond_lengths_ang": {"C": [1.95, 1.98, 2.14], "surface O": [1.8]}, "height_over_the_clean_face's_outermost_heavy_atom_ang": 1.7, "binding_energy_eV": {"r²SCAN": 78.22, "HSE06": 78.18, "PBEsol": 78.1}, "shifts": [{"from": "free AlMe3's Al bonded to 3 C", "eV": {"r²SCAN": -1.12, "HSE06": -1.13, "PBEsol": -1.21}, "initial-state_part_in_r²SCAN_eV": 0.23, "final-state_part_in_r²SCAN_eV": -1.35}], "in_r²SCAN": {"bader_charge_without_and_with_the_hole_e": [2.33, 2.47], "species'_gain_of_bader_electrons_with_the_hole": 0.22, "correction_for_the_hole's_images_already_included_eV": 3.38}}, {"line": "C 1s", "atom": "C2", "which_is": "C in AlMe3, bonded to 3 H and Al, and to Hf of the surface", "atoms_like_it_with_itself": 1, "bond_lengths_ang": {"H": [1.09, 1.1, 1.1], "Al": [2.14], "surface Hf": [2.43]}, "height_over_the_clean_face's_outermost_heavy_atom_ang": 1.4, "binding_energy_eV": {"r²SCAN": 289.18, "HSE06": 289.24, "PBEsol": 289.24}, "shifts": [{"from": "free AlMe3's C bonded to 3 H and Al", "eV": {"r²SCAN": -0.27, "HSE06": -0.24, "PBEsol": -0.31}, "initial-state_part_in_r²SCAN_eV": 1.26, "final-state_part_in_r²SCAN_eV": -1.53}], "in_r²SCAN": {"bader_charge_without_and_with_the_hole_e": [-0.75, -1.39], "species'_gain_of_bader_electrons_with_the_hole": 0.22, "correction_for_the_hole's_images_already_included_eV": 3.3}}, {"line": "C 1s", "atom": "C3", "which_is": "C in AlMe3, bonded to 3 H and Al", "atoms_like_it_with_itself": 1, "bond_lengths_ang": {"H": [1.09, 1.1, 1.1], "Al": [1.95]}, "height_over_the_clean_face's_outermost_heavy_atom_ang": 3.0, "binding_energy_eV": {"r²SCAN": 288.45, "HSE06": 288.5, "PBEsol": 288.53}, "shifts": [{"from": "free AlMe3's C bonded to 3 H and Al", "eV": {"r²SCAN": -1.0, "HSE06": -0.98, "PBEsol": -1.01}, "initial-state_part_in_r²SCAN_eV": -0.07, "final-state_part_in_r²SCAN_eV": -0.93}], "in_r²SCAN": {"bader_charge_without_and_with_the_hole_e": [-0.7, -1.36], "species'_gain_of_bader_electrons_with_the_hole": 0.11, "correction_for_the_hole's_images_already_included_eV": 3.62}}, {"line": "C 1s", "atom": "C4", "which_is": "C in AlMe3, bonded to 3 H and Al", "atoms_like_it_with_itself": 1, "bond_lengths_ang": {"H": [1.09, 1.09, 1.1], "Al": [1.98]}, "height_over_the_clean_face's_outermost_heavy_atom_ang": 2.0, "binding_energy_eV": {"r²SCAN": 288.54, "HSE06": 288.59, "PBEsol": 288.6}, "shifts": [{"from": "free AlMe3's C bonded to 3 H and Al", "eV": {"r²SCAN": -0.91, "HSE06": -0.89, "PBEsol": -0.94}, "initial-state_part_in_r²SCAN_eV": 0.32, "final-state_part_in_r²SCAN_eV": -1.23}], "in_r²SCAN": {"bader_charge_without_and_with_the_hole_e": [-0.67, -1.36], "species'_gain_of_bader_electrons_with_the_hole": 0.12, "correction_for_the_hole's_images_already_included_eV": 3.42}}, {"line": "Hf 4f7/2", "atom": "Hf5", "which_is": "surface Hf bonded to 5 O, and to C of the species", "atoms_like_it_with_itself": 1, "bond_lengths_ang": {"O": [1.99, 2.03, 2.04, 2.18, 2.43], "species C": [2.43]}, "height_over_the_clean_face's_outermost_heavy_atom_ang": -0.8, "binding_energy_eV": {"r²SCAN": 22.22, "HSE06": 22.22, "PBEsol": 21.86}, "shifts": [{"from": "the substrate's own line", "eV": {"r²SCAN": 0.11, "HSE06": 0.12, "PBEsol": 0.1}, "initial-state_part_in_r²SCAN_eV": 0.06, "final-state_part_in_r²SCAN_eV": 0.05}], "in_r²SCAN": {"bader_charge_without_and_with_the_hole_e": [2.58, 2.66], "correction_for_the_hole's_images_already_included_eV": 3.01}}, {"line": "O 1s", "atom": "O6", "which_is": "surface O bonded to 2 Hf, and to Al of the species", "atoms_like_it_with_itself": 1, "bond_lengths_ang": {"Hf": [2.05, 2.18], "species Al": [1.8]}, "height_over_the_clean_face's_outermost_heavy_atom_ang": 0.0, "binding_energy_eV": {"r²SCAN": 535.94, "HSE06": 535.92, "PBEsol": 536.02}, "shifts": [{"from": "the substrate's own line", "eV": {"r²SCAN": -0.1, "HSE06": -0.13, "PBEsol": -0.17}, "initial-state_part_in_r²SCAN_eV": -0.4, "final-state_part_in_r²SCAN_eV": 0.3}], "in_r²SCAN": {"bader_charge_without_and_with_the_hole_e": [-1.46, -0.87], "correction_for_the_hole's_images_already_included_eV": 3.1}}], "agreement_of_the_functionals": {"shifts_whose_sign_they_agree_on": 6, "shifts_whose_sign_they_disagree_on": 0, "their_mean_span": "0.06 eV, or 9% of the shifts' mean size"}, "clean_face's_top_atoms'_binding_energies_in_r²SCAN_eV": ["O bonded to 2 Hf, 0.3 Å deep: 535.15", "Hf bonded to 5 O, 0.9 Å deep: 22.14", "Hf bonded to 6 O, 1.1 Å deep: 21.97", "O bonded to 3 Hf, 1.7 Å deep: 536.33", "O bonded to 4 Hf, 2.0 Å deep: 536.36", "O bonded to 4 Hf, 2.6 Å deep: 536.13"], "structure": {"about": "In Å, with z along the outward normal. The atoms with lines are numbered, and the rest of the species and the slab's nearest atoms follow.", "cell_ang": [[10.179, 0.0, 0.0], [0.0, 10.368, 0.0], [0.0, 0.0, 24.0]], "atoms": ["Al1 0.00 0.00 0.00", "C2 0.95 -1.90 -0.26", "C3 1.16 0.90 1.29", "C4 -1.95 -0.10 0.32", "Hf5 1.53 -1.04 -2.45", "O6 0.27 0.56 -1.68", "H 2.20 0.96 0.95", "H 1.18 0.41 2.26", "H 0.83 1.93 1.47", "H -2.52 0.49 -0.41", "H -2.25 0.32 1.28", "H -2.33 -1.12 0.29", "H 0.90 -2.87 -0.77", "H 1.91 -1.92 0.26", "H 0.18 -2.07 0.52", "O 2.68 0.35 -3.28", "O 0.73 -2.47 -3.65", "O 3.18 -2.17 -2.06", "Hf -0.96 1.70 -2.87", "O 0.24 -4.90 -1.69", "O 0.31 0.06 -4.24", "O -2.06 -2.21 -2.01", "O -4.87 0.35 -1.68", "Hf -0.88 -3.58 -2.81", "Hf -3.61 -0.92 -2.55", "O -2.39 0.38 -3.35", "O -2.10 3.02 -1.96", "O 0.64 2.75 -3.74", "Hf 1.80 1.17 -5.12", "O 3.48 -2.83 -4.74"]}, "run_times": ["the ground state of a slab in VASP, in PBEsol and then r²SCAN and then HSE06, with its answer to a field (109 atoms): 1,862 s on 16 vCPUs (AMD EPYC).", "a core hole of a slab in VASP, in PBEsol and then r²SCAN and then HSE06, 6 runs (109 atoms): 1,178 to 1,742 s each on 16 vCPUs (AMD EPYC, Intel Xeon)."]}